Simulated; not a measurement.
{"formula": "BaAu2", "space_group": "P6/mmm", "property": "surface energy and work function", "of": {"face": "(1 0 -1 0)", "termination": "Au, with Ba at 1.40 Å beneath it as cut"}, "method": {"name": "r²SCAN on a slab", "program": "dft", "known_error": "In our r²SCAN tests, work functions were 0.2 eV too low on average and up to 0.7 (37 faces of 16 crystals), and five elements' mean surface energies within 21% of measurement; compounds' are untested."}, "notes": ["The surface stress is rough: in our test on one face of a metal, it went from 0.8 to 1.9 N/m with the mesh and the thickness.", "The cut breaks 19.7 Ba–Au (3.49 Å) and 9.8 Au–Au (2.79 Å) bonds per nm², for the two new faces together.", "The slab is bare and stoichiometric. A learned potential (PET-OMat) chose its cut and starting positions, from which r²SCAN relaxed it. A reconstruction may have been missed, and no other thickness was tried.", "The values leave out spin–orbit coupling."], "structure": {"cell": {"a": 4.841, "c": 4.196}, "sites": [["Ba", "1a", 0, 0, 0], ["Au", "2d", "1/3", "2/3", 0.5]], "relaxed_in": "r²SCAN", "starting_structure": "a measured one from the Crystallography Open Database", "slab": {"atoms": 12, "thickness_A": 16.8, "surface_cell": {"a": 4.2, "b": 4.84, "gamma": 90.0}}}, "values": {"surface_energy_J_per_m2": 0.73, "work_function_eV": 4.1, "tensile_surface_stress_averaged_over_directions_N_per_m": 0.6, "outer_atoms_move_out_from_slab_middle_A": {"Au": -0.1}}, "ground_state": {"method": "r²SCAN", "program": "dft", "energy_above_hull_meV_per_atom": 0, "magnetic_order": "none"}, "run_times": {"this_property": ["The learned potential PET-OMat, first guess at the structure, which DFT may not use (3 atoms): 7 s on 4 vCPUs (AMD EPYC).", "The learned potential PET-OMat, screening and relaxations of candidate slabs, 3 runs (at most 112 atoms): from 17 s (1 face) to 75 s (12 faces) on 16 vCPUs, summing to 1.8 min.", "r²SCAN relaxation in a fixed cell (15 atoms, 64 k-points, cell with vacuum, 3 steps): 94 s on 4 vCPUs (Intel Xeon Platinum 8488C).", "r²SCAN relaxation in a fixed cell, 3 runs (cell with vacuum, 4 steps): from 15 s (12 atoms, 72 k-points) to 40 s (24 atoms, 40 k-points) on 16 vCPUs (AMD EPYC), summing to 87 s.", "r²SCAN single point, 3 runs: from 42 s (3 atoms, 2,496 k-points) to 79 s (3 atoms, 3,168 k-points) on 4 vCPUs, summing to 2.9 min.", "r²SCAN single point, 4 runs: from 11 s (6 atoms, 1,344 k-points) to 50 s (24 atoms, 84 k-points, cell with vacuum) on 16 vCPUs (AMD EPYC), summing to 2.0 min.", "Together these used 1.7 vCPU-hours.", "These runs were for 4 cuts of its faces together."]}}